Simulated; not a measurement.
{"formula": "Cs3PaSe8", "space_group": "I-42m", "property": "effective masses", "method": {"name": "r²SCAN+rVV10 without spin–orbit coupling or phonons, as the bare bands' conductivity masses, averaged over each edge's carriers at 300 K", "program": "The DFT code and BoltzTraP2 26.3.1"}, "notes": ["A carrier's mass is the harmonic mean over directions.", "The distance to the next band is the least at one k-point, among the states within 0.1 eV of the edge.", "In reality an actinide's 5f bands are much changed by spin–orbit coupling and by correlation, which are left out, so the figures for any edge that is made of them are only a rough guide.", "Coordinates of k are in the reciprocal axes of the conventional cell.", "The remaining notes are on the crystal's structure and ground state.", "Few compounds of Pa have been made, so a missing competing phase is likelier than usual.", "The gap in r²SCAN+rVV10 is typically 20 to 30% too narrow, by our tests.", "With spin–orbit coupling a gap in r²SCAN+rVV10 is usually too narrow, so it needn't be nearer the real one than the gap without."], "caution": "Some of these results are doubtful; see the notes after them.", "structure": {"cell": {"a": 9.179, "c": 10.12}, "sites": [["Cs", "2a", 0, 0, 0], ["Cs", "4d", 0, 0.5, 0.25], ["Pa", "2b", 0, 0, 0.5], ["Se", "8i", 0.1391, 0.1391, 0.2864], ["Se", "8i", 0.2211, 0.2211, 0.4958]], "relaxed_in": "r²SCAN+rVV10", "starting_structure": "a calculated one from the Alexandria database"}, "values": {"electron_mass_mₑ": 8.7, "electron_masses_by_direction_mₑ": {"in the ab plane": 8.0, "along c": 11}, "electron_density_of_states_mass_mₑ": 12, "effective_density_of_conduction_states_at_300_K_per_cm3": 9.9e+20, "conduction_bottom_at": "zone-boundary point k = (0.5, 0, 0.5)", "distance_to_the_next_conduction_band_eV": 0.0, "hole_mass_mₑ": 1.5, "hole_masses_by_direction_mₑ": {"in the ab plane": 1.4, "along c": 1.9}, "hole_density_of_states_mass_mₑ": 2.3, "effective_density_of_valence_states_at_300_K_per_cm3": 8.5e+19, "valence_top_at": "zone-boundary point k = (0.5, 0.5, 0)", "distance_to_the_next_valence_band_eV": 0.3}, "ground_state": {"method": "r²SCAN+rVV10", "program": "dft", "energy_above_hull_meV_per_atom": 0, "magnetic_order": "none"}, "notes_on_the_results": {"notes": ["HSE06 puts the conduction bottom at Γ, so the electrons' masses may differ from these."], "on_the_method": {"known_error": "We have no test on bands as narrow as its electrons', whose masses depend strongly on the functional, and whose real carriers often hop as small polarons."}}, "run_times": {"this_property": ["r²SCAN+rVV10 single point with band energies (12 atoms, 3×3×3 k-mesh, bands at 18 k-points): 42 s on 4 vCPUs (Intel Xeon).", "r²SCAN+rVV10 single point with band energies, 4 runs (12 atoms, 3×3×3 k-mesh): from 26 s (bands at 126 k-points) to 72 s (bands at 320 k-points) on 16 vCPUs (Intel Xeon), summing to 3.1 min.", "BoltzTraP2, band interpolation and Boltzmann transport (12 atoms, 10 bands, 228 irreducible k-points): 4 s on 4 vCPUs (Intel Xeon).", "Together these used 53 vCPU-minutes."]}}